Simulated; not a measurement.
{"formula": "Y10CoAl3", "space_group": "P6_3/mmc", "property": "dilute substitutional solute", "of": {"solute": "Cu"}, "method": {"name": "r²SCAN supercell, relaxed in a fixed cell and corrected for its strain", "program": "dft", "known_error": "In pure non-magnetic metals, plain r²SCAN missed 22 measured heats of solution by 0.13 eV on average and up to 0.5, 32 changes of volume by 0.6 Å³ and up to 3.8, with transition metals' the worst, and 18 bindings with a vacancy by 0.07 eV and up to 0.2, and all three heats at saturation were 0.3 to 0.7 eV too high; no compound was checked; no magnet was checked in this functional."}, "notes": ["One atom of Cu took the place of one of Al or Co or Y in a ferrimagnetic supercell of 56 atoms that repeats every 9.6 Å, and the atoms were relaxed in the fixed cell. Each of five unlike sites was calculated.", "An element's sites are numbered in the order in which the structure lists them.", "The remaining notes are on the crystal's structure and ground state.", "r²SCAN puts the magnetic metals Cr, Fe and Co too low in energy beside many of their compounds, so one that has been made can seem unstable, most of all where that element is among its competing phases.", "r²SCAN can give a metal moments that are too large, or that the real one lacks, and can choose the wrong order."], "structure": {"cell": {"a": 9.597, "c": 9.586}, "sites": [["Y", "2a", 0, 0, 0], ["Y", "6h", 0.5421, 0.0842, 0.25], ["Y", "12k", 0.2092, 0.4184, 0.0638], ["Co", "2c", "1/3", "2/3", 0.25], ["Al", "6h", 0.8867, 0.7734, 0.25]], "relaxed_in": "r²SCAN", "starting_structure": "a calculated one from the Materials Cloud three-dimensional crystals database, as copied in the data set Massive Atomic Diversity"}, "values": {"heat_of_solution_from_its_element_eV": null, "heat_of_solution_at_saturation_eV": null, "change_of_volume_Å3_per_solute_atom": null}, "ground_state": {"method": "r²SCAN", "program": "dft", "energy_above_hull_meV_per_atom": 14, "magnetic_order": "ferrimagnetic"}, "notes_on_the_results": {"notes": ["With the Cu on Y1, a check fails. It changes the moments of atoms over 5.4 Å away by up to 1.0 μB, so the supercell has left the crystal's magnetic state. So the numbers below are only as calculated, and none counts as a value.", "Its heat of solution on Al is −0.60 eV, counted from fcc Cu (space group Fm-3m), so dissolving it gives off heat. That is for the growth of the host that favours the solute most, with a chemical potential, counted from the element at 0 K, of −1.10 eV for Al, in equilibrium with elemental Y, solid Y₈CoAl₃ (structure by analogy) and solid YCo from the Materials Project. The heat would be −0.50 eV on Co, −0.10 eV on Y1, 0.93 eV on Y2 and 1.31 eV on Y3, in the growth that favours each. So those differences needn't be site preferences. The Cu prefers the site of Al to that of Co by 0.38 eV where the host is grown poorest in Al, and the site of Al to that of Co by under 0.01 eV where it is poorest in Co or Y. At saturation the heat on Al is −0.11 eV, with chemical potentials, counted from the elements at 0 K, of −0.48 eV for Cu and −1.10 eV for Al, in equilibrium with elemental Y, solid Y₈CoAl₃ (structure by analogy), solid YCu from the Materials Project and solid Y₁₂Co₅Al from Alexandria. That heat depends on how stable solid Y₈CoAl₃ and solid Y₁₂Co₅Al really are, for which only a predicted structure was used. With little or no cost even then, it may dissolve far beyond the dilute limit, or form a compound that isn't listed.", "With the Cu on Al, relaxing moves the nearest atoms: 10 Y by between 0.31 Å inwards and 0.06 Å outwards; 2 Al by 0.14 Å outwards. The Cu ends 0.20 Å off the site, and as nearest neighbours has 10 Y at 2.87 to 3.54 Å and 2 Al at 3.57 Å. By the cell's stress and the host's bulk modulus, each atom of Cu would shrink the crystal by 9.1 Å³, or 33% of a mean atom's volume. The Cu has next to no moment. It changes the crystal's net moment by −2.05 μB.", "On Co the Cu would change the volume by +6.2 Å³, and has 6 Y at 2.79 Å. On Y2 it would change the volume by −20.5 Å³, and has 2 Al at 2.65 Å, 10 Y at 3.38 to 3.53 Å and 1 Co at 3.88 Å.", "With the Cu on Y3, a check fails. It changes the moments of atoms over 5.1 Å away by up to 0.4 μB, so the supercell has left the crystal's magnetic state. That bears only on a much dearer site's figure.", "No site between the atoms was calculated. Each cell was relaxed again after the Cu had been pushed 0.3 Å off its place, so that no symmetry could hold it. That gained no more than 0.02 eV. A lower form may still have been missed. Zero-point motion and the entropy of vibrations are left out."]}, "run_times": {"this_property": ["Choice of a supercell: 2 s on 16 vCPUs (AMD EPYC).", "r²SCAN single point, 18 runs (spin-polarised): from 61 s (28 atoms, 6×6×6 k-mesh) to 14 min (56 atoms, 108 k-points) on 16 vCPUs, summing to 71 min.", "r²SCAN relaxation in a fixed cell, 15 runs (56 atoms, 18 k-points, spin-polarised): from 89 s (4 steps) to 8.0 min (6 steps) on 16 vCPUs, summing to 76 min.", "Together these used 39 vCPU-hours.", "Its runs, timed or not, include those on the perfect crystal, but not any shared ones behind its elements' energies and its competing phases."]}}